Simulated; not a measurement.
{"formula": "Ti5Pt3O", "space_group": "P6_3/mcm", "property": "electric field gradients and quadrupole couplings", "method": {"name": "r²SCAN", "program": "dft", "known_error": "In our tests on 74 crystals, 83 quadrupole couplings of various elements lay typically 10% from the measured ones, and within 25% four times in five, though small ones can be far off."}, "notes": ["The gradients are for atoms at rest. Vzz is the tensor's principal value of largest size. A coupling is the size of eQVzz/h, for the isotope's tabulated quadrupole moment Q (Stone, IAEA, INDC(NDS)-0833, 2021). A site's number counts its element's sites in the structure's order.", "Spin–orbit coupling is left out, which can move the gradients at and beside Pt. In our tests it moved some heavy elements' by next to nothing, and Bi's in Bi₂Se₃ by over half."], "caution": "Some of these results are doubtful; see the notes after them.", "structure": {"cell": {"a": 7.748, "c": 4.986}, "sites": [["Ti", "4d", "1/3", "2/3", 0], ["Ti", "6g", 0.2322, 0, 0.25], ["Pt", "6g", 0.596, 0, 0.25], ["O", "2b", 0, 0, 0]], "relaxed_in": "r²SCAN", "starting_structure": "a guess, made by putting other elements into another crystal's structure, and relaxing or resizing it with learned potentials"}, "values": {"sites": {"Ti1": {"Vzz_1e21_V_per_m2": 3.54, "asymmetry": 0.0, "Vzz_axis": "along c (towards a neighbouring Ti)", "isotope": "49Ti", "quadrupole_coupling_size_MHz": 21.2, "highest_NQR_line_MHz": 4.54}, "Ti2": {"Vzz_1e21_V_per_m2": -1.68, "asymmetry": 0.94, "Vzz_axis": "at right angles to c", "isotope": "49Ti", "quadrupole_coupling_size_MHz": 10.1, "highest_NQR_line_MHz": 1.95}, "Pt": {"Vzz_1e21_V_per_m2": null}, "O": {"Vzz_1e21_V_per_m2": -3.26, "asymmetry": 0.0, "isotope": "17O", "quadrupole_coupling_size_MHz": 2.02, "highest_NQR_line_MHz": 0.605}}}, "ground_state": {"method": "r²SCAN", "program": "dft", "energy_above_hull_meV_per_atom": 0, "magnetic_order": "none"}, "notes_on_the_results": {"notes": ["In 10²¹ V/m², Vzz comes out as +7.18 (asymmetry 0.92) at Pt. That isn't given as a value, since it's what is left of large parts that cancel, on which our codes have disagreed.", "At O, a coarser mesh of k-points may change the gradient by up to a quarter, or by 0.04 × 10²¹ V/m² where it is small.", "Where the asymmetry is near 1, Vzz's sign and axis say little."]}, "run_times": {"this_property": ["r²SCAN single point with electric field gradients, 2 runs (18 atoms): 12 s (1,053 k-points) and 20 s (490 k-points) on 16 vCPUs."]}}